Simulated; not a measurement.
{"formula": "VPO4", "space_group": "Pnma", "property": "relaxed structure and formation energy", "method": {"name": "r²SCAN+U (U = 1 eV on V)", "program": "dft", "known_error": "On oxides and halides with a U in our tests, it missed measured formation enthalpies by 0.03 eV per atom and volumes by 1% on average. Its competing phases and elements may have used any of our builds. Put on one zero, their energies agreed within 0.13 meV per atom in nine of ten, but about one magnetic run in fifty ended in another state."}, "notes": ["A learned potential took the relaxation's first steps, and DFT finished it. No distortion of lower symmetry was looked for, except any that an order of spins or orbitals brings, so the crystal may be unstable against one.", "The hull is built from a list of measured and predicted phases of these elements, in the same method. Most of those were relaxed by a learned potential and then loosely by DFT, which in a few left the potential's cell as it was.", "The energies of the metals with a U, and of O₂, F₂ and Cl₂, each have a shift that is fitted to measured formation enthalpies.", "A label such as O1 counts that element's sites, in the structure's order.", "The formation energy is relative to V's fitted energy, black P (measured enthalpies usually start from red P or else from white P, which lies higher) and O₂'s fitted energy.", "The relaxed crystal is itself among the listed phases, one from the Materials Project.", "In our tests on oxides, the gap in r²SCAN with a U missed measured ones by 0.5 eV on average, and was about as often too wide as too narrow.", "r²SCAN+U can choose the wrong magnetic order, or give one to a crystal that really has none."], "caution": "Some of these results are doubtful; see the notes after them.", "values": {"formation_energy_eV_per_atom": -2.567, "energy_above_hull_meV_per_atom": 7, "band_gap_eV": 1.77, "gap_is_direct": false, "least_direct_gap_eV": 1.81, "density_g_per_cm3": 3.67, "volume_Å3_per_atom": 11.0, "magnetic_order": "antiferromagnetic", "kind_of_order_is_decided_in_this_method": true, "net_moment_μB_per_formula_unit": 0.0, "dimensions_of_bonding": 3, "is_polar": false, "nearest_neighbours_Å": {"P–O": 1.52, "V–O": 1.92}, "neighbours": {"V": "6 O (2 at 1.92, 2 at 2.06 and 2 at 2.16 Å) [VO₆ octahedron, uneven bonds, angles 76 to 104°]", "P": "4 O (2 at 1.52, 1 at 1.55 and 1 at 1.56 Å)", "O1": "1 P at 1.55 Å and 2 V at 2.16 Å", "O2": "1 P at 1.56 Å and 2 V at 2.06 Å", "O3": "1 P at 1.52 Å and 1 V at 1.92 Å (P–O–V 133°)"}, "shortest_distances_of_other_pairs_Å": {"V–V": 3.23}, "lowest_mixture_of_other_formulas": [{"formula": "V4(P2O7)3", "space_group": "Pnma", "share_of_atoms": 0.646, "formation_energy_eV_per_atom": -2.512, "structure_is_from": "the Materials Project"}, {"formula": "V4O3(PO4)2", "space_group": "P-1", "share_of_atoms": 0.354, "formation_energy_eV_per_atom": -2.559, "structure_is_from": "our own calculations"}], "energy_above_that_mixture_meV_per_atom": -38}, "measured": ["Measured on VPO4 (Cmcm): volume 10.65 Å³/atom (diffraction)."], "structure": {"cell": {"a": 8.679, "b": 6.456, "c": 4.712}, "sites": [["V", "4a", 0, 0, 0], ["P", "4c", 0.1767, 0.25, 0.4763], ["O", "4c", 0.1178, 0.25, 0.7879], ["O", "4c", 0.356, 0.25, 0.445], ["O", "8d", 0.1211, 0.0528, 0.3323]], "relaxed_in": "r²SCAN+U (U = 1 eV on V)", "before_relaxation": {"source": "a calculated one from the Alexandria database", "space_group": "Pnma", "cell": {"a": 8.768, "b": 6.614, "c": 4.773}, "sites": [["V", "4a", 0, 0, 0], ["P", "4c", 0.1763, 0.25, 0.476], ["O", "4c", 0.1169, 0.25, 0.7861], ["O", "4c", 0.3556, 0.25, 0.4486], ["O", "8d", 0.1216, 0.0556, 0.3328]]}}, "notes_on_the_results": {"notes": ["Through its 6 O, V shares edges with 2 V, and corners with 6 P. Through its 4 O, P shares corners with 6 V.", "The crystal lies 7 meV per atom above another structure of this formula, a measured one (COD 8103857) in space group Cmcm. That structure has a formation energy of −2.574 eV per atom and 10.8 Å³ per atom, and is listed with 12 atoms in its primitive cell. On its own mesh of k-points, that structure's gap is 1.7 eV in r²SCAN+U (a full calculation may find another magnetic order, and a gap that differs by about 1 eV).", "Occupations of the d shells' natural orbitals, out of 1 for each spin, with U = 1 eV on V: V, majority 0.99 × 2, 0.25, 0.19, 0.15 and minority 0.22, 0.16, 0.10, 0.07, 0.04.", "The electrons with a U may settle in several states, and this is the lowest that a search found in this cell.", "The band gap is indirect, from the zone-boundary point k = (0, 0.5, 0) to the zone-boundary point k = (0.5, 0, 0.5). The least direct gap lies at the zone-boundary point k = (0.5, 0, 0.5). Here k is in the reciprocal axes of the conventional cell."]}, "run_times": {"relaxation_and_ground_state": ["The learned potential PET-OMat, first guess at the structure, which DFT may not use (24 atoms): 12 s on 4 vCPUs (AMD EPYC).", "r²SCAN+U single point, 13 runs (24 atoms): from 8 s (36 k-points, light settings) to 34 s (36 k-points, spin-polarised) on 4 vCPUs (AMD EPYC), summing to 4.9 min.", "r²SCAN+U single point, 14 runs (spin-polarised): from 10 s (24 atoms, 36 k-points, light settings) to 36 s (48 atoms, 72 k-points) on 16 vCPUs (AMD EPYC), summing to 4.0 min.", "r²SCAN+U search for the lowest filling of the orbitals, 2 runs (24 atoms, 12 k-points, spin-polarised, light settings): 17 s to 2.2 min each on 4 vCPUs (AMD EPYC).", "r²SCAN+U relaxation, 3 runs (spin-polarised): from 15 s (24 atoms, 36 k-points, 6 steps) to 38 s (48 atoms, 24 k-points, 7 steps) on 16 vCPUs (AMD EPYC), summing to 69 s.", "r²SCAN+U single point with band energies, 2 runs (24 atoms, 144 k-points, spin-polarised): 31 s (bands at 61 k-points) and 37 s (bands at 101 k-points) on 16 vCPUs (AMD EPYC).", "Together these used 2.2 vCPU-hours."]}}